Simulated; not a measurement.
{"formula": "BiPtCr2O8", "space_group": "Cmmm", "property": "band gap", "method": {"name": "HSE06, without phonons or spin–orbit coupling", "program": "dft", "known_error": "In our tests on 44 magnetic insulators of 3d metals, HSE06 missed the measured gap, mostly an edge of absorption, by 0.7 eV on average, and was usually too wide."}, "notes": ["The least direct gap is taken within one spin.", "Spin–orbit coupling, which is left out, may narrow or close this gap.", "In our tests on 266 insulators with bismuth, it took 0.45 eV off the gap in the median, and up to 1.7.", "HSE06 with spin–orbit coupling isn't set up here for magnets.", "Coordinates of k are in the reciprocal axes of the conventional cell.", "The remaining notes are on the crystal's structure and ground state.", "r²SCAN+U can choose the wrong magnetic order, or give one to a crystal that really has none."], "caution": "Some of these results are doubtful; see the notes after them.", "values": {"band_gap_eV": 0.23, "gap_type": "indirect", "valence_top_at": "Γ", "conduction_bottom_at": "zone-boundary point k = (0.5, 0.5, 0.5)", "least_direct_gap_eV": 0.41, "least_direct_gap_at": "Γ", "band_gap_with_spin_orbit_eV": null, "sizes_of_the_largest_moments_within_atomic_spheres_μB": {"Cr": 2.36, "O": 0.23, "Pt": 0.17}}, "structure": {"cell": {"a": 6.439, "b": 6.549, "c": 6.267}, "sites": [["Bi", "2a", 0, 0, 0], ["Pt", "2d", 0, 0, 0.5], ["Cr", "4l", 0, 0.5, 0.2579], ["O", "4g", 0.3206, 0, 0], ["O", "4h", 0.3067, 0, 0.5], ["O", "8n", 0, 0.2003, 0.2624]], "relaxed_in": "r²SCAN+U (U = 1 eV on Cr)", "starting_structure": "a calculated one from the Alexandria database"}, "ground_state": {"method": "r²SCAN+U", "program": "dft", "energy_above_hull_meV_per_atom": 75, "band_gap_eV": 0.0, "band_gap_with_spin_orbit_eV": 0.0, "magnetic_order": "ferromagnetic", "kind_of_order_is_decided_in_this_method": false}, "notes_on_the_results": {"notes": ["Both edges belong to the majority spin.", "HSE06 can hold up moments and open a false gap in a compound of a 4d or 5d metal that is really a metal, as many ruthenates and molybdates are.", "The remaining notes are on the crystal's structure and ground state.", "The magnetic order is undecided, since the lowest states are too close to rank with confidence.", "The crystal comes out as a metal with its U, which suits insulators: a U favours moments, and an order of charges or orbitals that would open a gap can be missed."]}, "run_times": {"this_property": ["HSE06 single point with band energies, 3 runs (12 atoms, 108 k-points, spin-polarised): from 23 s (bands at 4 k-points) to 60 s (bands at 8 k-points) on 16 vCPUs, summing to 2.4 min.", "PBEsol+U single point, 6 runs (12 atoms, 32 k-points, spin-polarised): 10 to 19 s each on 4 vCPUs (Intel Xeon), summing to 87 s.", "PBEsol+U search for the lowest filling of the orbitals (12 atoms, 32 k-points, spin-polarised, light settings): 7 s on 4 vCPUs (Intel Xeon).", "Together these used 44 vCPU-minutes."]}}